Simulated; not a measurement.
{"formula": "C12H10N2S2", "space_group": "P2_1", "property": "refractive index and optical absorption", "method": {"name": "r²SCAN+rVV10 by independent particles, moved to HSE06's gap, without excitons, local fields, phonons or spin–orbit coupling", "program": "dft", "known_error": "In our tests on three crystals of molecules or rare-gas atoms the refractive index was 6 to 9% too high, partly because their relaxed cells are denser than the measured ones."}, "notes": ["Local fields, which are strong in a molecule or a molecular ion, would lower the index most along its bonds, and can halve the birefringence.", "The onsets rest on HSE06's gap, which is too narrow in such crystals, and leave out excitons, which lower a real edge and so take back much of that error, or reverse it. In our two tests, that gap lay 0.3 and 0.4 eV above the measured edge of absorption.", "Coordinates of k are in the reciprocal axes of the conventional cell.", "The remaining notes are on the crystal's structure and ground state.", "In a crystal of molecules, the gap in r²SCAN+rVV10 was typically 35 to 45% narrower than by G₀W₀ in our tests."], "values": {"refractive_index_at_long_wavelengths": 1.87, "electronic_permittivity": 3.48, "refractive_index_at_589_nm": 1.94, "refractive_index_at_589_nm_by_polarisation": {"at 10° from a": 1.88, "along b": 1.89, "at 18° from c": 2.04}, "birefringence_at_long_wavelengths": 0.126, "birefringence_at_589_nm": 0.166, "abbe_number": 15, "onset_of_direct_absorption_at_1_per_μm_eV": 3.57, "onset_above_band_gap_eV": 0.05, "onset_of_direct_absorption_at_10_per_μm_eV": 3.75, "direct_absorption_at_589_nm_per_μm": 0, "efficiency_of_an_ideal_solar_cell_0.5_μm_thick_by_direct_absorption_percent": 1.0}, "structure": {"cell": {"a": 5.431, "b": 7.451, "c": 13.935, "beta": 97.55}, "sites": [["C", "2a", 0.0211, 0, 0.2273], ["C", "2a", 0.0527, 0.8991, 0.0452], ["C", "2a", 0.0927, 0.9795, 0.3311], ["C", "2a", 0.1242, 0.8527, 0.4964], ["C", "2a", 0.1741, 0.1082, 0.1662], ["C", "2a", 0.1984, 0.4056, 0.9184], ["C", "2a", 0.2095, 0.3973, 0.2656], ["C", "2a", 0.2876, 0.2761, 0.2011], ["C", "2a", 0.3069, 0.0302, 0.3893], ["C", "2a", 0.3247, 0.9579, 0.4837], ["C", "2a", 0.3561, 0.5542, 0.2754], ["C", "2a", 0.4545, 0.0504, 0.7807], ["H", "2a", 0.0322, 0.899, 0.9662], ["H", "2a", 0.0491, 0.375, 0.3026], ["H", "2a", 0.0887, 0.7807, 0.5605], ["H", "2a", 0.1517, 0.775, 0.0699], ["H", "2a", 0.3015, 0.5259, 0.9461], ["H", "2a", 0.3115, 0.2896, 0.9438], ["H", "2a", 0.3251, 0.6661, 0.3219], ["H", "2a", 0.3163, 0.1536, 0.786], ["H", "2a", 0.4491, 0.1125, 0.3641], ["H", "2a", 0.4789, 0.9816, 0.5397], ["N", "2a", 0.1624, 0.4066, 0.8134], ["N", "2a", 0.1993, 0.0546, 0.0803], ["S", "2a", 0.0861, 0.3403, 0.6059], ["S", "2a", 0.4586, 0.8583, 0.8474]], "relaxed_in": "r²SCAN+rVV10", "starting_structure": "a measured one from the Crystallography Open Database"}, "ground_state": {"method": "r²SCAN+rVV10", "program": "dft", "energy_above_hull_meV_per_atom": 268, "magnetic_order": "none"}, "notes_on_the_results": {"notes": ["Every transition is moved up by 1.00 eV, which makes the least direct gap 3.53 eV, as in HSE06. That is also its band gap, to within 0.02 eV.", "The transition across r²SCAN+rVV10's least direct gap, at the zone-boundary point k = (0.5, 0, 0), is weak: its Kane energy 2|p|²/m is 0.05 eV, as a mean over polarisations. The first transition at that point whose mean Kane energy is 1 eV or more lies 1.25 eV higher.", "Some polarisation reaches 1 per μm at 3.53 eV, and at 3.62 eV all of them do, a spread of 0.09 eV. The first polarisation lies along b and the last at 38° from c, 90° apart.", "Up to 11 eV, the mean ε₂, smoothed by 0.1 eV, has peaks of 4.2 at 4.0 eV, 4.1 at 4.7 eV, 2.6 at 5.6 eV and 3.0 at 6.6 eV."]}, "run_times": {"this_property": ["HSE06 single point with band energies (52 atoms, 24 k-points, bands at 5 k-points): 43 s on 32 vCPUs (AMD EPYC).", "r²SCAN+rVV10 single point with independent-particle optics (52 atoms, 30 k-points, 212 bands, k·p interpolation between the k-points): 36 s on 16 vCPUs (AMD EPYC).", "r²SCAN+rVV10 single point with independent-particle optics (52 atoms, 30 k-points, 1 k-point for the optics, 75 empty bands): 26 s on 16 vCPUs (AMD EPYC).", "Together these used 39 vCPU-minutes."]}}